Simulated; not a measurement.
{"formula": "Sr3Ag2Al9", "space_group": "Immm", "property": "orbital make-up of the electronic states", "method": {"name": "r²SCAN, with Löwdin's projections of the states", "program": "our DFT code", "known_error": "In our tests on 61 crystals, our DFT code and VASP agreed within 0.05 eV on a centre and 1 point on a share nine times in ten, but another choice of orbitals often changes a share by 10 to 60% of itself, and typically moves a centre by 0.1 eV, or by 0.3 for an early metal's d and 0.7 for a metal's p."}, "notes": ["Our DFT code projects the states on free atoms' orbitals, made orthogonal by Löwdin's method, and our own script averages over energy, so counts and shares are approximate.", "A shell's centre is the mean energy of the middle 80% of its filled states, over all its element's atoms, and its marks are the means around their 10% and 90% points. Its count includes its share of the bonds, so a formally empty shell has one too.", "Energies are from the Fermi level, and states are counted down to −12 eV, or −17 for Al 3p. A shell may have gaps between its marks, so its centre is a mean and needn't be a level. Weight in a distant band can pull a mark far out, and the centre too.", "Densities of states are of both spins, and are converged to about 5%, except beside narrow peaks and in dips. Those at the Fermi level are averaged over about 0.1 eV, so beside a steep edge they take in its tail.", "The rest of the states lies in shells that aren't named, such as most elements' outer s, or in no orbital, as between the atoms. Most metals' empty p shells aren't projected on, so their neighbours' counts and shares take in part of that weight.", "The empty d shell of Sr is projected on for the shares, and not for the counts.", "The d shell of Sr is wide enough to take in part of the neighbours' states, so its weight at the Fermi level can be too high."], "structure": {"cell": {"a": 4.541, "b": 10.059, "c": 13.256}, "sites": [["Sr", "2a", 0, 0, 0], ["Sr", "4i", 0, 0, 0.3012], ["Ag", "4h", 0, 0.1961, 0.5], ["Al", "2d", 0.5, 0, 0.5], ["Al", "8l", 0, 0.2797, 0.1387], ["Al", "8l", 0, 0.3628, 0.3406]], "relaxed_in": "r²SCAN", "starting_structure": "a calculated one from the Alexandria database"}, "values": {"filled_shells": {"Ag 4d": {"electrons_per_atom": 9.8, "centre_eV": -5.54, "lower_mark_eV": -6.2, "upper_mark_eV": -4.5}, "Al 3p": {"electrons_per_atom": 2.5, "centre_eV": -2.71, "lower_mark_eV": -6.4, "upper_mark_eV": -0.7}}, "states_at_the_fermi_level_per_eV_per_atom": 0.22, "mean_states_per_eV_per_atom_in_ranges_from_the_fermi_level": {"−1.5 to 0 eV": 0.42, "−0.3 to 0 eV": 0.26, "0 to 0.3 eV": 0.23, "0 to 1.5 eV": 0.34}, "shares_at_the_fermi_level_percent": {"Al 3p": 55, "Sr 4d": 27, "Ag 4d": 2, "the rest": 15}, "states_at_the_fermi_level_per_eV_per_atom_of_its_element": {"Sr 4d": 0.28, "Ag 4d": 0.038, "Al 3p": 0.19}}, "ground_state": {"method": "r²SCAN", "program": "our DFT code", "energy_above_hull_meV_per_atom": 55, "magnetic_order": "none"}, "notes_on_the_results": {"notes": ["Within 1.5 eV of the Fermi level the density of states, per eV and atom and averaged over about 0.1 eV, is highest (0.59) at −1.15 eV. It stays above half of that from −2.73 to −0.28 eV, which reaches beyond those 1.5 eV. Within 1.5 eV of the Fermi level it is lowest (0.21) at +0.10 eV."]}, "run_times": {"this_property": ["Our DFT code, r²SCAN single point with density of states, 2 runs (14 atoms, 9×9×9 k-mesh, 16×16×16 k-mesh for the density of states): 79 to 82 s each on 16 vCPUs (AMD EPYC).", "Of these, the runs added for the analysis of the shells (methods run: r²SCAN) used 22 vCPU-minutes.", "Of these, the runs added for the analysis of the Fermi level (methods run: r²SCAN) used 21 vCPU-minutes.", "A calculation may also rest on runs that weren't added for it."]}}